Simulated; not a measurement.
{"formula": "SrLaIn", "space_group": "P3m1", "property": "optical response and colour of a metal", "method": {"name": "r²SCAN", "program": "dft", "known_error": "In our tests on 21 metals, its reflectance near 633 nm missed the measured one by 4 percentage points in the median, but by 19 to 28 in copper, TiN and AuAl₂, and in an earlier test by 38 in VN."}, "notes": ["The spectrum is that of independent particles, without local fields or spin–orbit coupling. The free electrons' damping isn't calculated, but taken as 0.1 eV. The transitions between bands are smeared by 0.1 eV, and their lifetimes, which would smooth peaks and dips, are left out.", "A reflectance is a flat surface's at normal incidence, and the colour is that of its mirror reflection in daylight. They and ε are means over polarisations. The film is free-standing and has that mean ε, and the sunlight is AM1.5G. The sphere is far smaller than the wavelength, and a value for a range is a mean over photon energy. The dip is the lowest clear local minimum from 390 to 750 nm, and its place is only rough.", "r²SCAN misplaces the f levels of La, so the transitions from or to them are unreliable."], "caution": "Some of these results are doubtful; see the notes after them.", "structure": {"cell": {"a": 5.659, "c": 7.671}, "sites": [["Sr", "1a", 0, 0, 0], ["Sr", "1b", "1/3", "2/3", 0.245], ["La", "1a", 0, 0, 0.5026], ["La", "1c", "2/3", "1/3", 0.7292], ["In", "1b", "1/3", "2/3", 0.7481], ["In", "1c", "2/3", "1/3", 0.2786]], "relaxed_in": "r²SCAN", "starting_structure": "a calculated one from the Alexandria database"}, "values": {"unscreened_plasma_energy_of_free_electrons_eV": null, "polarisation_of_plasmon_and_onset": "none, as they are those of the mean ε", "lowest_plasmon_eV": null, "interband_onset_eV": null, "reflectance_percent": {"450 nm": 47, "550 nm": 52, "633 nm": 54, "650 nm": 54}, "permittivity_at_633_nm": {"ε1": -2.9, "ε2": 15}, "dip_in_reflectance": {"wavelength_nm": 390, "reflectance_percent": 41}, "interband_ε2": {"0.5 eV": 54, "0.75 eV": 51, "1 eV": 34, "1.25 eV": 27, "1.5 eV": 25, "2 eV": 15, "3 eV": 8.4, "5 eV": 4.0}, "plasmonic_quality_−ε1/ε2_at_633_nm": 0.19, "colour_CIELAB": {"L*": 77, "a*": 0, "b*": 5, "C*": 5}, "sunlight_absorbed_by_an_opaque_piece_percent": 45, "daylight_through_a_10_nm_film_percent": 32, "width_of_hyperbolic_range_eV": 0.0, "absorption_of_a_small_sphere_in_water_um2_per_um3": {"400 to 700 nm": 23, "700 to 1350 nm": 5.7}, "mean_interband_ε2_from_800_to_2500_nm": 37}, "ground_state": {"method": "r²SCAN", "program": "dft", "energy_above_hull_meV_per_atom": 73, "magnetic_order": "none"}, "notes_on_the_results": {"notes": ["In this method it is a semimetal, whose few free carriers depend on how the Fermi level is smeared. Their plasma energy comes out about 1.0 eV (1.1 across c and 0.8 along c), which is too rough to count as a value, and the plasmon gets none either.", "Up to 8 eV, the mean ε₂ of the transitions between bands has a local peak of 54 at 0.5 eV. It is already over 1 at 0.3 eV, the lowest energy that is looked at, so no onset is given.", "The absorption of a small sphere of it in water has no strong, clear peak between 0.5 and 5 eV, but rises to 121 μm² per μm³ by 5 eV. The sphere's plasmon needs ε₁ near −3.5 and a small ε₂.", "From 1.39 eV to 1.66 eV, ε₁ is negative for one polarisation and positive for another, and that is the widest of several such stretches. But to count as hyperbolic it has to be larger in size than ε₂ in both, and no such range is 0.05 eV wide. Within that stretch it comes nearest at 1.44 eV, where ε is −2.1 + 29i across c and 1.4 + 22i along c.", "The remaining notes are on the crystal's structure and ground state.", "The crystal lies 73 meV per atom above another structure of this formula, one from OQMD in space group Pnma."]}, "run_times": {"this_property": ["r²SCAN single point with independent-particle optics (6 atoms, 288 k-points, 126 bands, k·p interpolation between the k-points): 2.0 min on 4 vCPUs (Intel Xeon)."]}}